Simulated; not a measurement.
{"material": "amorphous SiO₂/largely crystalline HfO₂ with an oxide layer of 75% Dy and 25% La", "family": "dipole layers between amorphous silica and largely crystalline hafnia", "design": {"dopant": "La", "codopant": "Dy", "share": 75}, "added_cations_1e14_per_cm2": {"Dy": 5.44, "La": 1.81}, "method": "Learned potentials made this structure. NEP89 quenched the two films, and PET-MAD relaxed them, and then, with every mass set to 25 u, melted the middle of the stack at 5000 K, held it at 3200 K for 4.5 ps, cooled it to 1400 K in 9 ps and then to 100 K, and relaxed it. r²SCAN in our DFT code at 500 eV (PAW, Γ point, dipole correction) then relaxed it for up to 12 steps, towards 0.12 eV/Å. Atoms tagged 0 stayed where the potentials put them, and those tagged 2 moved as one body. The undoped stacks' and crystalline oxides' values were calculated beforehand in our DFT code, with the same PAW files. A threshold shift is the vacuum step of a blank, which is the same stack with a layer of HfO₂, less this stack's. The learned potential is poor for open 4f shells, so it melted Y in place of Dy, and only the DFT relaxation tells the two apart. There Dy is trivalent, with its 4f electrons held in the core, so their levels are left out of the gap.", "check_against_measurements": "This method missed its check: for six elements, differences between mean shifts were 0.32 V off, where 0.25 was allowed and predicting no change gives 0.44. That supports a large change's direction, and not its size. The other quantities are unchecked. Measured with Dy alone, in other stacks: about −0.25 V from a 1 nm cap, of which an unknown share reached the interface (Van Elshocht et al., Journal of Vacuum Science and Technology B 27, 209, 2009).", "limits": "There is no silicon channel, gate metal or fixed charge, and the layer was put at the interface by hand. The potentials have no explicit long-range electrostatics. PET-MAD's energies favour large dipoles more than r²SCAN's do, so it probably exaggerates differences between layers. The slab's free faces can set its gap. The melt's height is fixed by an assumed volume for each oxide, which the added thickness mostly repeats.", "note": "This is one small glass. Its step scatters from glass to glass by 0.6 to 1.2 V, depending on the layer, so only the mean of many is a prediction. A state's shares are as our DFT code divides it among the atoms, and another division would give other shares.", "caution": "Some of these results are doubtful; see the notes after them.", "zero_of_the_shifts": "The blank only adds HfO₂ to HfO₂, which should shift nothing, yet its vacuum step lies 0.26 ± 0.05 V from that of the stack with no layer, for an unknown cause. So the zero of these shifts is unsure by about that much, and those from the blank were mostly more negative than the measured ones.", "threshold_shift_of_all_cells_V": {"mean": -0.403, "standard_error": 0.076, "cells": 128, "mean_from_the_stack_with_no_layer": -0.138}, "r2SCAN": {"vacuum_step_hafnia_less_silica_eV": -0.621, "slab_gap_eV": 4.155, "highest_filled_state_shares": {"Si": 0.01, "O": 0.95, "Hf": 0.03, "Dy": 0.01, "La": 0.0}, "lowest_empty_state_shares": {"Si": 0.13, "O": 0.64, "Hf": 0.02, "Dy": 0.12, "La": 0.08}, "threshold_shift_V": -0.646, "largest_force_left_eV_per_angstrom": 0.101, "dopants": {"Dy": {"effective_coordination_number": 5.07, "oxygen_bond_angstrom": 2.261, "share_of_its_oxygens_on_Si": 0.59, "share_of_its_oxygens_on_Hf": 0.41}, "La": {"effective_coordination_number": 5.27, "oxygen_bond_angstrom": 2.43, "share_of_its_oxygens_on_Si": 0.33, "share_of_its_oxygens_on_Hf": 0.75}}, "Si_O_Si_bridges": 40, "oxygens_on_one_Si": 16, "O_O_bonds": 0}, "structure_from_the_learned_potentials": {"cell_angstrom": [10.5, 10.5, 29.0], "elements": "Si O Si O O O O O O Si O O Si O O O Si O O O Si O O O Si O O O O O Si O Si Si Si Si Si Si O O O O O Si Si O O O Si O O Si O Si Si O O Si O Si O O O O Si O O O O O Si O O O O Hf O O O O Hf O O Hf O Hf Hf O O O O O Hf O Hf O Hf O Hf Hf Hf O Hf O Hf O Hf O Hf O O Hf O O Hf O Hf O O O O O O Hf Hf Hf Hf O O O O Hf O O O O O O O O O Hf O O Dy O O La O O Dy Dy O Dy O O O Dy O O La Dy O O", "tags": "11010110011110111000000011111010111100011100100100101001100110111001000112222112122212121111211211121212221122211211221112111221122222221111221211111111111111111111", "positions_angstrom": [[9.296, 5.46, 16.882], [3.641, 8.247, 9.979], [9.562, 9.841, 6.386], [10.295, 9.279, 11.647], [8.583, 8.67, 5.777], [8.416, 2.896, 12.613], [4.554, 10.488, 13.651], [3.155, 3.699, 7.941], [9.185, 4.072, 5.681], [4.908, 3.799, 11.0], [3.701, 0.327, 9.896], [0.812, 3.59, 15.544], [8.221, 7.45, 9.356], [2.905, 9.26, 7.673], [6.78, 10.26, 15.082], [5.484, 3.568, 9.491], [2.955, 9.561, 9.262], [1.441, 1.63, 7.376], [7.373, 2.01, 5.86], [2.531, 6.176, 7.39], [7.741, 3.559, 6.312], [5.068, 5.57, 7.67], [2.299, 7.861, 5.45], [6.284, 1.317, 8.132], [7.223, 2.054, 11.925], [1.286, 2.932, 9.7], [1.356, 7.213, 10.755], [5.466, 5.098, 11.752], [8.666, 8.359, 13.356], [8.574, 0.166, 7.402], [6.014, 0.664, 14.002], [7.752, 3.458, 7.967], [1.688, 3.064, 11.281], [6.744, 2.648, 8.955], [5.026, 6.232, 12.877], [0.406, 8.538, 10.363], [7.122, 0.737, 6.875], [2.515, 6.272, 5.773], [0.587, 4.054, 7.396], [1.395, 9.626, 9.711], [4.852, 5.699, 14.383], [3.388, 5.634, 9.811], [2.121, 0.061, 5.472], [1.067, 1.28, 5.807], [7.78, 7.424, 12.334], [4.037, 5.784, 5.296], [10.129, 0.573, 5.473], [3.623, 6.791, 12.2], [3.575, 5.255, 8.225], [0.416, 9.106, 6.897], [9.543, 0.281, 13.836], [7.108, 8.424, 6.476], [6.898, 0.599, 12.536], [5.492, 5.781, 6.11], [1.964, 9.177, 6.347], [7.569, 7.962, 10.794], [7.645, 2.329, 10.308], [1.657, 3.068, 8.113], [7.347, 8.009, 8.036], [2.978, 6.976, 10.708], [9.726, 8.13, 9.342], [6.373, 9.893, 6.317], [0.594, 4.007, 11.981], [3.343, 3.371, 11.274], [10.034, 9.322, 13.252], [0.985, 2.749, 5.098], [1.237, 5.369, 5.225], [8.428, 5.86, 9.444], [6.233, 7.219, 5.844], [6.572, 4.59, 5.784], [0.334, 4.105, 5.795], [0.933, 8.984, 13.993], [9.023, 6.478, 18.214], [2.335, 8.144, 22.081], [0.572, 3.211, 23.896], [4.084, 7.03, 22.368], [5.83, 5.624, 21.882], [0.591, 1.091, 20.227], [5.778, 1.561, 18.254], [7.588, 0.404, 23.833], [5.732, 0.181, 19.734], [4.08, 3.215, 23.895], [0.579, 0.402, 23.839], [4.078, 1.78, 22.37], [8.056, 5.334, 15.901], [0.584, 7.028, 22.375], [9.451, 5.208, 19.882], [7.576, 3.214, 23.892], [6.068, 4.04, 17.951], [0.583, 4.157, 20.099], [9.59, 8.903, 19.081], [9.538, 4.045, 17.799], [9.327, 4.363, 23.47], [9.43, 1.304, 18.095], [5.902, 5.397, 19.637], [2.323, 0.367, 21.885], [9.258, 0.218, 19.823], [2.392, 6.583, 18.123], [7.603, 2.685, 18.326], [2.326, 4.362, 23.47], [2.412, 0.326, 19.723], [5.828, 2.895, 22.075], [0.476, 7.739, 18.116], [4.077, 5.654, 23.836], [0.574, 1.777, 22.368], [4.091, 8.463, 23.896], [7.524, 8.114, 18.698], [0.57, 6.734, 20.101], [5.829, 4.364, 23.464], [7.584, 8.463, 23.894], [5.835, 8.147, 22.073], [3.946, 8.091, 18.574], [2.1, 3.946, 17.986], [9.327, 5.623, 21.889], [2.245, 5.267, 19.731], [7.789, 2.324, 16.367], [9.337, 9.616, 23.465], [9.338, 8.145, 22.081], [4.107, 4.279, 19.654], [2.006, 9.123, 18.613], [0.147, 9.007, 16.632], [0.589, 8.46, 23.902], [4.106, 3.613, 16.326], [4.113, 2.879, 18.181], [0.66, 2.55, 17.301], [7.58, 1.779, 22.364], [5.837, 9.612, 23.465], [7.507, 6.751, 20.278], [4.029, 9.554, 20.025], [5.832, 0.371, 21.882], [7.575, 5.656, 23.842], [7.584, 7.03, 22.369], [4.081, 0.404, 23.838], [2.325, 2.891, 22.084], [9.333, 0.37, 21.878], [2.321, 5.619, 21.886], [0.534, 1.127, 15.823], [5.712, 9.231, 18.236], [4.074, 6.765, 20.197], [7.448, 9.604, 20.043], [0.578, 5.652, 23.847], [2.336, 9.613, 23.47], [7.64, 1.561, 20.141], [9.326, 2.898, 22.076], [1.879, 9.747, 15.788], [0.245, 6.151, 16.552], [7.884, 8.655, 16.802], [5.951, 8.172, 15.687], [7.689, 4.22, 19.82], [5.866, 2.218, 14.324], [3.801, 0.966, 11.902], [10.483, 2.299, 13.857], [6.229, 7.366, 12.982], [9.09, 4.551, 11.022], [5.822, 6.787, 18.156], [2.439, 1.412, 17.946], [4.013, 1.588, 20.175], [6.265, 3.875, 15.613], [5.597, 2.521, 11.768], [1.698, 1.736, 12.249], [2.454, 5.252, 15.997], [8.834, 0.067, 16.1], [8.412, 5.953, 12.346], [3.708, 8.405, 16.453]]}, "structure_after_r2SCAN": {"cell_angstrom": [10.5, 10.5, 29.0], "elements": "Si O Si O O O O O O Si O O Si O O O Si O O O Si O O O Si O O O O O Si O Si Si Si Si Si Si O O O O O Si Si O O O Si O O Si O Si Si O O Si O Si O O O O Si O O O O O Si O O O O Hf O O O O Hf O O Hf O Hf Hf O O O O O Hf O Hf O Hf O Hf Hf Hf O Hf O Hf O Hf O Hf O O Hf O O Hf O Hf O O O O O O Hf Hf Hf Hf O O O O Hf O O O O O O O O O Hf O O Dy O O La O O Dy Dy O Dy O O O Dy O O La Dy O O", "tags": "11010110011110111000000011111010111100011100100100101001100110111001000112222112122212121111211211121212221122211211221112111221122222221111221211111111111111111111", "positions_angstrom": [[8.801, 5.096, 16.438], [3.594, 8.261, 9.961], [9.562, 9.841, 6.386], [10.119, 9.158, 11.46], [8.583, 8.67, 5.777], [8.229, 2.733, 12.58], [4.44, 9.897, 13.261], [3.155, 3.699, 7.941], [9.185, 4.072, 5.681], [4.802, 3.712, 10.897], [3.593, 0.374, 9.902], [0.395, 3.3, 15.277], [8.205, 7.361, 9.303], [2.905, 9.26, 7.673], [6.534, 9.966, 14.808], [5.421, 3.556, 9.396], [2.908, 9.584, 9.262], [1.441, 1.63, 7.376], [7.373, 2.01, 5.86], [2.531, 6.176, 7.39], [7.741, 3.559, 6.312], [5.068, 5.57, 7.67], [2.299, 7.861, 5.45], [6.284, 1.317, 8.132], [7.093, 1.911, 11.796], [1.232, 2.895, 9.663], [1.307, 7.166, 10.654], [5.389, 4.991, 11.646], [8.619, 8.132, 13.265], [8.574, 0.166, 7.402], [5.759, 0.27, 13.692], [7.752, 3.458, 7.967], [1.593, 3.016, 11.244], [6.704, 2.66, 8.913], [4.908, 6.097, 12.746], [0.349, 8.462, 10.227], [7.122, 0.737, 6.875], [2.515, 6.272, 5.773], [0.587, 4.054, 7.396], [1.329, 9.592, 9.643], [4.634, 5.519, 14.216], [3.373, 5.626, 9.788], [2.121, 0.061, 5.472], [1.067, 1.28, 5.807], [7.697, 7.241, 12.256], [4.037, 5.784, 5.296], [10.129, 0.573, 5.473], [3.532, 6.73, 12.129], [3.575, 5.255, 8.225], [0.416, 9.106, 6.897], [9.247, 0.086, 13.557], [7.108, 8.424, 6.476], [6.736, 0.429, 12.307], [5.492, 5.781, 6.11], [1.964, 9.177, 6.347], [7.554, 7.847, 10.74], [7.609, 2.304, 10.239], [1.657, 3.068, 8.113], [7.347, 8.009, 8.036], [2.924, 6.976, 10.646], [9.71, 8.011, 9.187], [6.373, 9.893, 6.317], [0.461, 3.941, 11.896], [3.241, 3.348, 11.248], [9.897, 9.18, 13.059], [0.985, 2.749, 5.098], [1.237, 5.369, 5.225], [8.386, 5.77, 9.365], [6.233, 7.219, 5.844], [6.572, 4.59, 5.784], [0.334, 4.105, 5.795], [0.819, 8.985, 13.78], [8.524, 6.076, 17.795], [1.805, 7.661, 21.644], [0.042, 2.728, 23.459], [3.554, 6.548, 21.931], [5.299, 5.141, 21.445], [0.077, 0.664, 19.765], [5.26, 1.132, 17.8], [7.058, -0.079, 23.396], [5.23, -0.244, 19.302], [3.55, 2.732, 23.457], [0.048, -0.081, 23.402], [3.547, 1.297, 21.932], [7.553, 4.98, 15.479], [0.054, 6.545, 21.937], [8.928, 4.772, 19.435], [7.046, 2.731, 23.455], [5.53, 3.639, 17.514], [0.058, 3.687, 19.59], [9.103, 8.487, 18.685], [9.05, 3.687, 17.348], [8.796, 3.88, 23.032], [8.85, 0.929, 17.704], [5.394, 4.95, 19.219], [1.792, -0.116, 21.447], [8.722, -0.207, 19.401], [1.895, 6.173, 17.718], [7.055, 2.249, 17.884], [1.796, 3.88, 23.032], [1.912, -0.105, 19.306], [5.298, 2.412, 21.637], [-0.042, 7.328, 17.683], [3.546, 5.172, 23.398], [0.044, 1.294, 21.93], [3.56, 7.98, 23.459], [7.026, 7.68, 18.302], [0.057, 6.273, 19.667], [5.299, 3.882, 23.026], [7.053, 7.98, 23.457], [5.304, 7.664, 21.636], [3.468, 7.652, 18.182], [1.681, 3.532, 17.619], [8.797, 5.14, 21.452], [1.742, 4.835, 19.319], [7.252, 2.036, 15.931], [8.807, 9.133, 23.028], [8.807, 7.662, 21.644], [3.617, 3.836, 19.251], [1.504, 8.732, 18.149], [-0.306, 8.646, 16.234], [0.058, 7.977, 23.464], [3.601, 3.236, 15.881], [3.619, 2.473, 17.741], [0.164, 2.256, 17.016], [7.049, 1.296, 21.926], [5.306, 9.13, 23.027], [7.012, 6.276, 19.847], [3.523, 9.115, 19.603], [5.301, -0.112, 21.445], [7.045, 5.173, 23.404], [7.054, 6.547, 21.932], [3.55, -0.079, 23.401], [1.795, 2.408, 21.647], [8.802, -0.113, 21.441], [1.79, 5.136, 21.449], [0.072, 0.849, 15.594], [5.221, 8.819, 17.81], [3.536, 6.305, 19.783], [6.934, 9.158, 19.638], [0.048, 5.169, 23.409], [1.805, 9.13, 23.033], [7.076, 1.103, 19.719], [8.796, 2.415, 21.639], [1.532, 9.553, 15.765], [-0.254, 5.805, 16.124], [7.448, 8.242, 16.454], [5.458, 7.934, 15.364], [7.179, 3.763, 19.367], [5.184, 1.747, 13.966], [3.676, 0.919, 11.963], [10.209, 2.046, 13.632], [6.132, 7.194, 12.873], [8.978, 4.398, 10.914], [5.295, 6.377, 17.776], [1.998, 0.952, 17.498], [3.503, 1.145, 19.742], [5.784, 3.532, 15.219], [5.514, 2.43, 11.599], [1.57, 1.675, 12.182], [2.035, 4.935, 15.629], [8.514, -0.355, 15.757], [8.279, 5.755, 12.25], [3.222, 8.018, 16.114]]}, "notes_on_the_results": {"known_limit": "Where our DFT code holds a lanthanide's 4f shell in the core, it uses pslibrary's PAW files with an added f projector. That projector was set by agreement with VASP, so a repeat in VASP isn't wholly independent. "}, "run_times": ["melt and quench of 2 cells with the learned potential PET-MAD, 64 runs (164 atoms): 2,496 to 7,906 s each on 4 vCPUs (AMD EPYC, Intel Xeon).", "r²SCAN relaxation in our DFT code, 128 runs (164 atoms): 144 to 1,318 s each on 16 vCPUs (AMD EPYC, Intel Xeon).", "HSE06 single point in our DFT code, 4 runs (164 atoms): 440 to 667 s each on 16 vCPUs (AMD EPYC)."]}